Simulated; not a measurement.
{"formula": "Sc2Ag2Ga3", "space_group": "Cmcm", "property": "plasma frequency and Fermi velocity", "method": {"name": "r²SCAN", "program": "The DFT code and BoltzTraP2 26.3.1", "known_error": "In our tests on 28 metals, its plasma frequencies missed the measured ones by 13% in the median and were mostly too high, most of all in the magnets Fe and FeSn, at 1.7 and 2.6 times the measured."}, "notes": ["BoltzTraP2 interpolated the bands from 968 irreducible k-points. The sums over the Fermi surface are at 300 K, without spin–orbit coupling. The plasma frequency is Drude's, unscreened. All electrons are taken to have one mean free path λ, which isn't calculated. Correlations that make electrons heavier are left out."], "values": {"plasma_frequency_eV": 3.6, "rms_fermi_velocity_1e5_m_per_s": 4.07, "resistivity_times_mean_free_path_1e-16_ohm_m2": 16.4, "lowest_plasma_frequency_eV": 2.63, "highest_plasma_frequency_eV": 4.8, "resistivity_times_mean_free_path_along_best_axis_1e-16_ohm_m2": 9.51, "resistivity_times_mean_free_path_along_worst_axis_1e-16_ohm_m2": 28.9}, "structure": {"cell": {"a": 3.937, "b": 18.387, "c": 7.21}, "sites": [["Sc", "4c", 0, 0.0537, 0.25], ["Sc", "4c", 0, 0.8486, 0.25], ["Ag", "8f", 0, 0.3155, 0.5536], ["Ga", "4c", 0, 0.2318, 0.25], ["Ga", "8f", 0, 0.4434, 0.079]], "relaxed_in": "r²SCAN", "starting_structure": "a calculated one from the Alexandria database"}, "ground_state": {"method": "r²SCAN", "program": "dft", "energy_above_hull_meV_per_atom": 86, "magnetic_order": "none"}, "notes_on_the_results": {"notes": ["The plasma frequency is 4.80 eV along a, 2.98 along b and 2.63 along c, with a root mean square of 3.60. On their own k-mesh, these sums have 0.56 states per eV and atom at the Fermi level.", "The resistivity times λ is 9.51 × 10⁻¹⁶ Ω m² along a, 23.2 along b and 28.9 along c, with a harmonic mean of 16.4."]}, "run_times": {"this_property": ["r²SCAN single point with band energies, 7 runs (14 atoms, 200 k-points): from 11 s (bands at 71 k-points) to 57 s (bands at 968 k-points) on 16 vCPUs (Intel Xeon), summing to 3.9 min.", "BoltzTraP2, band interpolation and Boltzmann transport, 4 runs (14 atoms, 9 bands): from 2 s (71 irreducible k-points) to 5 s (968 irreducible k-points) on 4 vCPUs (AMD EPYC), summing to 12 s.", "Together these used 63 vCPU-minutes."]}}